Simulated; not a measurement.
{"formula": "Y2Hf2Sn2N", "space_group": "I4/mmm", "property": "optical response and colour of a metal", "method": {"name": "r²SCAN", "program": "dft", "known_error": "In our tests on 21 metals, its reflectance near 633 nm missed the measured one by 4 percentage points in the median, but by 19 to 28 in copper, TiN and AuAl₂, and in an earlier test by 38 in VN."}, "notes": ["The spectrum is that of independent particles, without local fields or spin–orbit coupling. The free electrons' damping isn't calculated, but taken as 0.1 eV. The transitions between bands are smeared by 0.1 eV, and their lifetimes, which would smooth peaks and dips, are left out.", "A reflectance is a flat surface's at normal incidence, and the colour is that of its mirror reflection in daylight. They and ε are means over polarisations. The film is free-standing and has that mean ε, and the sunlight is AM1.5G. The sphere is far smaller than the wavelength, and a value for a range is a mean over photon energy.", "The lowest plasmon is taken as the first energy at which ε₁ rises through zero with an ε₂ under 2, or under 5 if that zero is sharp. The strongest peak of energy loss can lie far higher. Over 8 eV ε₁ often grazes zero, so the plasmon can be many eV wide, and another zero could have counted. Its energy hasn't been tested against measurement."], "values": {"unscreened_plasma_energy_of_free_electrons_eV": 2.81, "least_unscreened_plasma_energy_over_polarisations_eV": 2.62, "polarisation_of_plasmon_and_onset": "along c", "lowest_plasmon_eV": 14.19, "interband_onset_eV": null, "reflectance_percent": {"450 nm": 45, "550 nm": 50, "633 nm": 49, "650 nm": 49}, "permittivity_at_633_nm": {"ε1": 4.6, "ε2": 16}, "interband_ε2": {"0.5 eV": 47, "0.75 eV": 37, "1 eV": 20, "1.25 eV": 16, "1.5 eV": 16, "2 eV": 16, "3 eV": 9.8, "5 eV": 8.1}, "colour_CIELAB": {"L*": 76, "a*": -2, "b*": 4, "C*": 5}, "sunlight_absorbed_by_an_opaque_piece_percent": 50, "daylight_through_a_10_nm_film_percent": 28, "width_of_hyperbolic_range_eV": 0.0, "absorption_of_a_small_sphere_in_water_um2_per_um3": {"400 to 700 nm": 18, "700 to 1350 nm": 6.6}, "mean_interband_ε2_from_800_to_2500_nm": 26}, "structure": {"cell": {"a": 4.389, "c": 16.045}, "sites": [["Y", "4e", 0, 0, 0.1649], ["Hf", "4c", 0, 0.5, 0], ["Sn", "4e", 0, 0, 0.3644], ["N", "2a", 0, 0, 0]], "relaxed_in": "r²SCAN", "starting_structure": "a calculated one from the Alexandria database"}, "ground_state": {"method": "r²SCAN", "program": "dft", "energy_above_hull_meV_per_atom": 38, "magnetic_order": "none"}, "notes_on_the_results": {"notes": ["The free electrons' plasma energy is 2.81 eV (2.6 across c and 3.2 along c). The plasmon is given for light polarised along c, where the crystal conducts best. That polarisation's ε₁ first rises through zero at 1.06 eV, but with an ε₂ of 12 that is too damped to count as a plasmon. The lowest zero that is sharp, or has little loss, is the plasmon at 14.19 eV.", "Up to 8 eV, the mean ε₂ of the transitions between bands has a local peak of 11 at 3.8 eV. For light polarised along c, the ε₂ of the transitions between bands is already over 1 at 0.3 eV, the lowest energy that is looked at, so no onset is given. A clear window, in which it stays under 1 just above the plasmon, is looked for only where the plasmon lies under 5 eV.", "At 633 nm, by axis, ε is −0.37 + 18i across c and 14 + 12i along c. Depending on the polarisation, it reflects 52% across c and 42% along c, a contrast of 10 points.", "The absorption of a small sphere of it in water has no strong, clear peak between 0.5 and 5 eV, but rises to 57 μm² per μm³ by 5 eV. The sphere's plasmon needs ε₁ near −3.5 and a small ε₂.", "From 1.87 eV to 2.83 eV, ε₁ is negative for one polarisation and positive for another, and that is the widest of several such stretches. But to count as hyperbolic it has to be larger in size than ε₂ in both, and no such range is 0.05 eV wide. Within that stretch it comes nearest at 2.52 eV, where ε is −1.9 + 12i across c and 4.7 + 17i along c."]}, "run_times": {"this_property": ["r²SCAN single point with independent-particle optics (7 atoms, 400 k-points, 200-point k-mesh for the optics, 120 bands, k·p interpolation between the k-points): 57 s on 4 vCPUs (AMD EPYC)."]}}